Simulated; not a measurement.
{"property": "capture of carriers at a defect's level", "host": "monoclinic HfO₂", "formula": "HfO2", "space_group": "P2_1/c", "defect": "an interstitial W", "symbol": "W_i", "level": "(0/-1)", "series": ["Capture at the levels of W_i in monoclinic HfO₂", "Capture at the (0/-1) level of W_i in monoclinic HfO₂, alone and with a neighbouring defect", "Capture at the (0/-1) level of interstitials in monoclinic HfO₂", "Capture at the (0/-1) level of interstitial W, in several hosts"], "method": "Every value is calculated by DFT, and not measured, in our plane-wave PAW DFT code. Each is under its method's name: the screened hybrid HSE06; DD-r²SCAN, which is r²SCAN with a share of 1/ε∞ = 0.22 of unscreened exact exchange; the middle-range hybrid HISS; or plain r²SCAN, whose gap is too narrow. The cell has 144 sites, on r²SCAN's lattice, with one mean-value k-point and smooth cutoffs centred on 510 eV (HSE06 and HISS) and 540 eV (DD-r²SCAN and r²SCAN). Each charge's start came from a search of many sites, shapes and spins in r²SCAN and HSE06. HSE06 relaxed those starts. To find two states that a downhill path joins, one charge's structure is then given the other charge and relaxed. Each method relaxed both states at those spins, and followed each along the line through the minima, with closed shells kept unpolarised. Lower electronic states were searched for at both minima's structures, and not at the other points. The points take a looser SCF tolerance than the default, which moved a test's energy by under 0.2 meV. Where the carrier leaves its orbital on the defect, the difference of the two curves is extended as a straight line. Levels have Kumagai and Oba's correction (Phys. Rev. B 89, 195205), and count from that method's own band edges. The ions beyond the cell are added, as a second vibration that a point charge displaces, to the relaxation energies, Huang–Rhys factors, light, barriers and cross-sections. Cross-sections follow Alkauskas, Yan and Van de Walle (Phys. Rev. B 90, 075202), on each method's anharmonic curves. All take HSE06's electron–phonon coupling with the bands within 26 meV of the edge, uncorrected for the cell's charge, and a point charge's Sommerfeld factor at HSE06's harmonic mean mass. That analysis is by our own code. There is no spin–orbit coupling, dispersion term, vibrational entropy or narrowing of the gap by vibrations.", "lab_check": {"result": "This kind missed most of the marks that were set before it was compared with measurements. Only its levels passed. The figures are HSE06's, mostly for Si, Ge and GaN, and no gate oxide or silicon nitride was checked.", "levels": "Passed in HSE06 and DD-r²SCAN, and missed in the other two. 55 of 57 were found, and missed by 0.13 eV on average (10% of the gap), and by up to 0.67. DD-r²SCAN's missed by 0.13, HISS's by 0.18 and r²SCAN's by 0.28. Differences within a host missed by 0.14 eV, which is 90% of their mean size, though those over 0.2 eV had the right sign in 93% of pairs. The only three in oxides (Ga₂O₃ and ZnO) were all about 0.4 eV too shallow (34 to 71% of their depth). HSE06's gaps of GaN and AlN are 8% too narrow, and the other hybrids' 5 to 16% too wide. Oxides' gaps may be further off.", "relaxation_energies": "Missed. 20 were too large by 0.17 eV on average (53% of the measured mean), as an offset and not a factor, and the other hybrids' were larger still. In GaN about 0.07 eV of that comes from how the measured ones are defined. Changes within a host were good to 28%, and those over 0.1 eV had the right sign in 96% of pairs. Ten phonon energies were 37% too low, largely as they leave out the ions beyond the cell.", "light": "Missed. All 16 energies were too low, by 0.45 eV on average (17%; DD-r²SCAN's missed by 12% and HISS's by 11%) and by up to 1.3 in ZnO, though changes over 0.2 eV within a host all had the right sign. Ten widths in GaN were within 11% on average, but their order was unreliable.", "cross_sections": "Missed badly. 30 of 44 got a value. The 16 that release under three times their relaxation energy were off by a median factor of 10, and by up to 10⁵. The other 14 were off by a median factor of about 6,000, and by up to 10¹⁰ or more, nearly all too low, as were all 7 at attractive centres.", "barriers": "Missed. The cross-sections' own had a value for only 11, which missed by 0.02 eV on average, or as much as their size. Of the 16 classical barriers on the curves, 8 were under 0.1 eV, and the rest were 0.12 to 2.3 eV. So a high barrier or a small cross-section here doesn't show that the real capture is slow."}, "known_error": "A random sample, of 69 levels of 25 defects, was repeated in HSE06 in a cell about twice as large, at one k-point. In gaps over 2 eV the levels moved by 0.3% of the gap on average, the relaxation energies by 1.5% of their mean and the barriers by 5% of theirs. In narrower gaps those were 1.3%, 7% and 27%, the last mostly in a few cases. Cross-sections typically moved under twofold, but at worst by over 10⁵ (in Ge). By the later, fuller set of those repeats, about one in nine distances between the minima, and one in seven Huang–Rhys factors, moved by 10% or more. Searching 26 crossings in all coordinates changed their barriers by about 20% of their mean, and lowered 5 by over 0.1 eV. In a small cell, VASP's HSE06 repeated 172 sums of the two relaxation energies to 0.3% of their mean in the wider gaps, and to 0.5% in the narrower. In one more it ended in another electronic state, and was 55% higher. A barrier that rests on an extended curve is rough. Searching 47 defects again, with three times the random moves, found a state that was over 0.1 eV lower at 5 of their 154 stable charges (3%), all in oxides.", "definitions": "Q is the mass-weighted distance along the straight line from the higher charge's minimum (x = 0) to the lower's (x = 1). A charge's relaxation energy is its energy at the other's structure above its own minimum. Its phonon energy is from the cell's curvature along Q about that minimum, and its Huang–Rhys factor counts the phonons in its relaxation. A barrier on the curves is the least classical energy at which the two states meet, with the carrier at its band's edge. Tunnelling or a crossing off the line can make a real activation energy far lower, and a repulsive centre's field adds to it. Marcus's is (released − λ)²/4λ, for the mean relaxation energy λ, where the two are within twofold. A capture is inverted if it releases more than the final charge's relaxation energy. Light's energies are vertical ones, between the level and that band's edge. They're given where they lie in the gap and both charges keep the carrier on the defect, and don't show that it glows. A width is at half height, for a Gaussian. It takes one vibration along the line for all those in the cell, and so is narrower than they would give wherever soft and stiff ones both take part. A cross-section is for direct capture by many phonons alone, into one final structure, and is the coefficient over √(3kT/m), with the density-of-states mass. It leaves out capture through excited or hydrogen-like states, other vibrations, Auger capture and light, so a real one can be far larger. The carrier is taken to be in its band, though many oxides trap holes by themselves. A host's atom between the sites, with an empty site beside it, has sometimes just swung aside by about 1 Å, with its bonds whole. A small v is a vacancy.", "notes_with_values_in_HSE06_unless_they_name_another_method": ["In this host HSE06 traps a hole with no defect, about 0.11 eV from its band's edge. So a defect binds one only by as much as its level is deeper than that.", "Some of these results are doubtful; see the notes after them."], "band_gap_eV": {"HSE06": 5.72, "DD-r²SCAN": 6.58, "HISS": 6.58, "r²SCAN": 4.59}, "level_above_valence_band_eV": {"HSE06": 5.07, "DD-r²SCAN": 5.53, "HISS": 5.81, "r²SCAN": 4.19}, "distance_between_the_minima_u½Å": {"HSE06": 6.16, "DD-r²SCAN": 6.03, "HISS": 5.83, "r²SCAN": 6.28}, "longest_move_of_an_atom_Å": {"HSE06": 0.47, "DD-r²SCAN": 0.47, "HISS": 0.47, "r²SCAN": 0.46}, "part_of_each_relaxation_energy_from_ions_beyond_the_cell_eV": 0.28, "states": [{"charge": 0, "net_spin_μB": 0, "structure_in_HSE06": "One W lies between the sites, with 6 O at 2.07 to 2.25 Å and 4 Hf at 2.60 to 2.83 Å.", "relaxation_energy_eV": {"HSE06": 1.04, "DD-r²SCAN": 1.07, "HISS": 1.11, "r²SCAN": 0.95}, "phonon_energy_meV": {"HSE06": 23, "DD-r²SCAN": 23, "HISS": 24, "r²SCAN": 22}, "Huang_Rhys_factor": {"HSE06": 36.0, "DD-r²SCAN": 37.0, "HISS": 37.0, "r²SCAN": 34.0}}, {"charge": -1, "net_spin_μB": 1, "structure_in_HSE06": "One W lies between the sites, with 5 O at 2.11 to 2.28 Å and 2 Hf at 2.55 to 2.58 Å.", "relaxation_is_a_rough_one_from_an_extended_curve_in": "HSE06, DD-r²SCAN, HISS and r²SCAN", "relaxation_energy_eV": {"HSE06": 1.61, "DD-r²SCAN": 1.6, "HISS": 1.69, "r²SCAN": 1.46}, "phonon_energy_meV": {"HSE06": 22, "DD-r²SCAN": 22, "HISS": 23, "r²SCAN": 20}, "Huang_Rhys_factor": {"HSE06": 64.0, "DD-r²SCAN": 63.0, "HISS": 64.0, "r²SCAN": 61.0}}], "electron_capture": {"reaction": "W_i(0) + e⁻ → W_i(-1)", "centre": "neutral", "energy_released_eV": {"HSE06": 0.65, "DD-r²SCAN": 1.05, "HISS": 0.77, "r²SCAN": 0.39}, "barrier_rests_on_an_extended_curve_in": "HSE06, DD-r²SCAN and r²SCAN", "barrier_on_the_curves_eV": {"DD-r²SCAN": 0.08}, "Marcus's_barrier_eV": {"HSE06": 0.08, "DD-r²SCAN": 0.02, "HISS": 0.07, "r²SCAN": 0.14}, "absorbed_light_that_frees_the_carrier_eV": {"HSE06": 1.69, "DD-r²SCAN": 2.11, "HISS": 1.87, "r²SCAN": 1.34}, "direct_multiphonon_cross_section_at_300_K_cm²": {"HSE06": 1.3e-17, "DD-r²SCAN": 1.1e-15, "HISS": 1.7e-17, "r²SCAN": 1.6e-18}, "its_range_among_the_hybrids_in_decades": 1.9, "in_HSE06": {"coupling_eV_per_u½Å": 0.013, "coupling_taken_at": "W_i(-1)", "Sommerfeld_factor_at_300_K": 1.0, "coefficient_at_300_K_cm³_per_s": 1.2e-10, "cross_section_cm²": {"150 K": 1.5e-19, "450 K": 7e-17}, "its_activation_energy_near_300_K_eV": 0.13}}, "hole_capture": {"reaction": "W_i(-1) + h⁺ → W_i(0)", "centre": "attractive", "energy_released_eV": {"HSE06": 5.07, "DD-r²SCAN": 5.53, "HISS": 5.81, "r²SCAN": 4.19}, "barrier_rests_on_an_extended_curve_in": "HISS", "barrier_on_the_curves_eV": {"HSE06": "over 2.5", "DD-r²SCAN": "over 2.5", "HISS": "over 2.5", "r²SCAN": "over 2.5"}, "Marcus's_barrier_eV": {"HSE06": "over 2.5", "DD-r²SCAN": "over 2.5", "HISS": "over 2.5", "r²SCAN": 1.86}, "emitted_light_eV": {"HSE06": 4.03, "DD-r²SCAN": 4.47, "HISS": 4.7, "r²SCAN": 3.25}, "its_width_at_0_K_eV": {"HSE06": 0.39, "DD-r²SCAN": 0.39, "HISS": 0.39, "r²SCAN": 0.38}, "doubts_on_the_cross_section": "In HSE06 the capture releases over three times its relaxation energy, where one vibration gives far too little, and other routes usually take over. The coupling along the line is very weak, as it is where symmetry forbids it, so other vibrations, or a band just past the edge, may carry the capture. An attractive centre often captures much faster through its hydrogen-like states.", "direct_multiphonon_cross_section_at_300_K_cm²": {"HSE06": "under 1e-24", "DD-r²SCAN": "under 1e-24", "HISS": "under 1e-24", "r²SCAN": "under 1e-24"}, "in_HSE06": {"coupling_eV_per_u½Å": 0.0027, "coupling_taken_at": "W_i(-1)", "Sommerfeld_factor_at_300_K": 15.0}}, "agreement_between_methods": {"the_level_lies": {"in the gap's upper half": "HSE06, DD-r²SCAN, HISS and r²SCAN"}, "the_lower_barrier_on_the_curves_is": {"the electron's": "HSE06, DD-r²SCAN, HISS and r²SCAN"}, "the_electron's_capture_is": {"not inverted": "HSE06, DD-r²SCAN, HISS and r²SCAN"}, "the_hole's_capture_is": {"inverted": "HSE06, DD-r²SCAN, HISS and r²SCAN"}, "range_of_λ_among_the_hybrids_as_percent_of_its_mean": 6}, "atoms_in_HSE06": {"orbital_that_takes_the_carrier": "By Löwdin's projections at x = 0.5 and one k-point, which can make like atoms differ, it has 60% on W1 (mostly d), 6% on O5 (mostly p) and 5% on Hf4 (mostly d), and 2% on the half of the atoms that is furthest from the defect.", "bonds_and_near_distances_that_change_most_Å_from_0_to_-1": ["O5–W1 2.225 → 3.029", "Hf6–O5 2.756 → 2.211", "Hf3–W1 2.828 → 2.964", "O3–W1 2.156 → 2.278", "O6–W1 2.255 → 2.139", "Hf5–O6 2.307 → 2.210"], "columns": "atom | place at x = 0, in Å from the defect's middle | move to x = 1, in Å | moments at x = 0 and 1, in μB | Bader charges likewise", "nearest_atoms": ["W1 | 0.00 0.00 0.00 | -0.22 -0.05 -0.27 | 0.00 0.70 | 1.00 0.64", "O1 | -0.70 -1.32 1.43 | 0.02 0.06 -0.03 | 0.00 0.04 | -1.33 -1.36", "O2 | -1.17 1.69 0.52 | 0.02 -0.02 0.03 | 0.00 0.02 | -1.34 -1.35", "O3 | 1.75 1.05 -0.70 | 0.01 -0.03 0.07 | 0.00 0.02 | -1.39 -1.41", "O4 | -0.08 -1.82 -1.17 | 0.07 -0.12 -0.14 | 0.00 0.02 | -1.35 -1.37", "O5 | 1.04 0.90 1.75 | 0.28 0.22 0.31 | 0.00 0.05 | -1.39 -1.42", "O6 | -0.51 0.59 -2.12 | 0.10 0.07 -0.16 | 0.00 0.02 | -1.37 -1.37", "Hf1 | 1.32 -0.52 -2.17 | 0.05 0.00 -0.03 | 0.00 -0.02 | 2.51 2.48", "Hf2 | -2.38 -0.10 1.10 | -0.03 -0.01 -0.01 | 0.00 0.01 | 2.46 2.41", "Hf3 | 0.68 2.68 0.60 | 0.02 -0.07 0.05 | 0.00 0.03 | 2.65 2.67", "Hf4 | 2.79 -0.13 0.96 | 0.02 0.05 0.04 | 0.00 0.06 | 2.64 2.67", "Hf5 | -1.35 -0.10 -4.15 | 0.03 0.02 0.00 | 0.00 0.01 | 2.77 2.77", "Hf6 | 2.52 2.15 3.71 | -0.04 -0.04 -0.04 | 0.00 0.01 | 2.77 2.77"]}, "curves_in_HSE06": {"columns": "x | Q in u½Å | the cell's energy in eV above its own minimum, of W_i(0) | of W_i(-1). Brackets mark a point that the curve leaves out, as one charge's electrons are changing their state there or before it, and a dash one that wasn't obtained.", "points": ["-0.67 | -4.15 | 2.682 | (3.468)", "-0.55 | -3.36 | 1.460 | (2.244)", "-0.40 | -2.44 | 0.622 | (1.401)", "-0.31 | -1.94 | 0.351 | (1.126)", "0.00 | 0.00 | 0.000 | (0.748)", "0.25 | 1.54 | 0.105 | (0.838)", "0.50 | 3.08 | 0.307 | 0.431", "0.75 | 4.62 | 0.520 | 0.119", "1.00 | 6.16 | 0.756 | 0.000", "1.28 | 7.88 | 1.197 | 0.191", "1.48 | 9.13 | 1.790 | 0.643", "1.68 | 10.34 | 2.729 | 1.452", "1.86 | 11.46 | 4.068 | 2.664"]}, "host_crystal": {"primitive_cell_Å": ["5.1136 0.0000 -0.0068", "0.0000 5.1816 0.0000", "-0.8647 0.0000 5.2237"], "supercell_matrix": [[-1, 2, -1], [1, 2, 1], [2, -1, -1]], "nearest_image_Å": 12.4, "means_over_directions_in_r²SCAN": {"optical_permittivity": 4.55, "static_permittivity": 17.6, "mean_longitudinal_optical_phonon_meV": 83}, "masses_of_one_band_and_valley_in_HSE06": {"electron": {"density_of_states": 1.6, "harmonic_mean": 1.3}, "hole": {"density_of_states": 3.1, "harmonic_mean": 2.7}}}, "notes_on_the_results": {"notes_with_values_in_HSE06_unless_they_name_another_method": ["In the search for starts W_i(0) had another spin within 0.1 eV, so its spin is undecided.", "At the other charge's structure W_i(0) has a lower electronic state than the one whose values are given: by 0.22 eV in HSE06 (net spin 2 μB), 0.34 eV in DD-r²SCAN (net spin 2 μB), 0.30 eV in HISS (net spin 2 μB) and 0.23 eV in r²SCAN (net spin 2 μB).", "When the lowest W_i(0) was given an electron, it relaxed to a state 0.20 eV above the lowest W_i(-1).", "In HSE06 the carrier changes its orbital on the defect between the minima. The curves keep to one orbital, so barriers beyond that change are less sure."]}, "run_times": ["HSE06 relaxation and search for lower electronic states in our DFT code, 4 runs (145 atoms): 36 to 49 s each on one H100.", "HSE06 in our DFT code: both charges' relaxations, the points of both curves, and the searches for lower electronic states (145 atoms): 292 s on one H100.", "HSE06 relaxation of the perfect supercell, and band edges in the primitive cell, in our DFT code (144 atoms): 19 s on one H200.", "HSE06 electron–phonon couplings with the band edges in our DFT code (145 atoms): 149 s on one H100.", "DD-r²SCAN in our DFT code: both charges' relaxations, the points of both curves, and the searches for lower electronic states (145 atoms): 382 s on one H100.", "DD-r²SCAN relaxation of the perfect supercell, and band edges in the primitive cell, in our DFT code (144 atoms): 17 s on one H200.", "HISS in our DFT code: both charges' relaxations, the points of both curves, and the searches for lower electronic states (145 atoms): 381 s on one H100.", "HISS relaxation of the perfect supercell, and band edges in the primitive cell, in our DFT code (144 atoms): 49 s on one H200.", "r²SCAN in our DFT code: both charges' relaxations, the points of both curves, and the searches for lower electronic states (145 atoms): 2,063 s on 32 vCPUs (Intel Xeon).", "r²SCAN relaxation of the perfect supercell, and band edges in the primitive cell, in our DFT code (144 atoms): 20 s on 32 vCPUs (AMD EPYC)."]}